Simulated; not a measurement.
{"formula": "La2Au4Ga3Sb", "space_group": "P-4m2", "property": "Mössbauer parameters", "of": {"nucleus": "197Au"}, "method": {"name": "r²SCAN", "program": "dft", "known_error": "Those of linear gold(I) were 11 to 38% too small, and those of square-planar gold(III) up to 1.9 mm/s off, most of all where the measured one is near zero."}, "notes": ["Spin–orbit coupling is left out, which can move the gradients at and beside Au and Sb. In our tests it moved some heavy elements' by next to nothing, and Bi's in Bi₂Se₃ by over half.", "The line was fitted to shifts from −1.47 to +2.45 mm/s, so one outside that range may be further off."], "structure": {"cell": {"a": 4.48, "c": 10.921}, "sites": [["La", "2g", 0, 0.5, 0.2367], ["Au", "1a", 0, 0, 0], ["Au", "1b", 0.5, 0.5, 0], ["Au", "2g", 0, 0.5, 0.6481], ["Ga", "1c", 0.5, 0.5, 0.5], ["Ga", "2g", 0, 0.5, 0.8771], ["Sb", "1d", 0, 0, 0.5]], "relaxed_in": "r²SCAN", "starting_structure": "a calculated one from the Alexandria database"}, "values": {"sites": {"Au1": {"isomer_shift_mm_per_s": null, "quadrupole_splitting_mm_per_s": -1.09, "Vzz_1e21_V_per_m2": -10.2, "asymmetry": 0, "Vzz_axis": "along c"}, "Au2": {"isomer_shift_mm_per_s": null, "quadrupole_splitting_mm_per_s": -1.03, "Vzz_1e21_V_per_m2": -9.72, "asymmetry": 0, "Vzz_axis": "along c"}, "Au3": {"isomer_shift_mm_per_s": null, "quadrupole_splitting_mm_per_s": -0.72, "Vzz_1e21_V_per_m2": -6.27, "asymmetry": 0.74, "Vzz_axis": "along c (towards a neighbouring Ga)"}}}, "ground_state": {"method": "r²SCAN", "program": "dft", "energy_above_hull_meV_per_atom": 59, "magnetic_order": "none"}, "notes_on_the_results": {"notes": ["The parameters are for atoms at rest. Velocities are for the γ ray of 77.3 keV. The splitting has the sign of eQVzz, for the ground level's tabulated quadrupole moment Q of +547 mb (Stone, IAEA, INDC(NDS)-0833, 2021). A site's number counts its element's sites in the structure's order.", "At Au1 the isomer shift comes out as +3.28 mm/s.", "At Au2 the isomer shift comes out as +3.28 mm/s.", "At Au3 the isomer shift comes out as +3.82 mm/s.", "By Löwdin's projections in the DFT code, Au1's d orbitals hold 9.58 electrons, and dxy + dx²−y² − (dxz + dyz)/2 − dz² is +0.03, with z along the axis of Vzz; Au2's d orbitals hold 9.58 electrons, and dxy + dx²−y² − (dxz + dyz)/2 − dz² is +0.02, with z along the axis of Vzz; Au3's d orbitals hold 9.57 electrons, and dxy + dx²−y² − (dxz + dyz)/2 − dz² is +0.01, with z along the axis of Vzz. These counts move charge from anions to cations, so they compare only between sites with like neighbours, and to about 0.03 electron. A positive imbalance makes Vzz more positive, but uneven p orbitals, which aren't counted, often outweigh it.", "The isomer shift is against a source in Pt, from the density at the nucleus by a straight line that is fitted to the measured shifts of 12 sites. It misses those by nearly a fifth of their range, so the shift isn't given as a value."]}, "run_times": {"this_property": ["r²SCAN single point with electric field gradients (10 atoms, 1,800 k-points): 2.6 min on 4 vCPUs (Intel Xeon).", "r²SCAN single point with electric field gradients on a coarser k-mesh as a check (10 atoms, 784 k-points): 2.5 min on 4 vCPUs (Intel Xeon).", "r²SCAN single point (10 atoms, 384 k-points): 39 s on 4 vCPUs (AMD EPYC).", "Together these used 23 vCPU-minutes."]}}